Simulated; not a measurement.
{"formula": "MoO3", "space_group": "Pnma", "property": "a calculation that gave no result", "of": "the paramagnet's gap, local moments and mass enhancement, from its d electrons' repulsion", "method": {"name": "DFT+DMFT, starting from the crystal as relaxed in r²SCAN+rVV10", "program": "Quantum ESPRESSO 7.5", "settings": {"double_counting": "following", "bands": "pbesol", "kelvin": 600, "anion_u": true}, "in_general": "Dynamical mean-field theory solves open d shells' density–density repulsion by quantum Monte Carlo, without magnetic order, spin–orbit coupling or correlations between atoms. It starts from DFT, with a fixed U lowering anions' p levels. U is from linear response (±0.5 eV), and J 70% of the atom's. Gaps are mostly within 1 eV of measurement (Fe₂O₃'s is nearly doubled), γ within about threefold. Some Mott insulators stay metallic. This calculation starts from PBEsol's bands. In our tests its gaps on r²SCAN's and PBEsol's bands differed by up to about 0.8 eV, either way. On r²SCAN's its γ was lower in 9 of 10 metals, typically by 15%, and so further below measurement in 8. On r²SCAN's bands over a third of the high-spin oxides of Mn, Fe and Co didn't settle, and so got no values. On PBEsol's, the fluoride MnF₂'s gap is 2 to 4 eV too narrow. Quantum ESPRESSO gives the bands and U. TRIQS gives the orbitals and lattice sums, and w2dynamics the Monte Carlo, which TRIQS repeats. Our own scripts run the loop, fit the self-energy, and derive gaps, masses and γ."}, "notes": ["Its times may leave out other runs that it had begun."], "structure": {"cell": {"a": 13.766, "b": 3.677, "c": 3.907}, "sites": [["Mo", "4c", 0.105, 0.25, 0.0779], ["O", "4c", 0.0889, 0.25, 0.5205], ["O", "4c", 0.2256, 0.25, 0.0345], ["O", "4c", 0.4338, 0.25, 0.4999]], "relaxed_in": "r²SCAN+rVV10", "starting_structure": "a measured one from the Crystallography Open Database"}, "notes_on_the_results": {"notes": ["In PBEsol without spin, the d shell of Mo has under 0.25 states in the nearest 1.5 eV of the filled bands or of the empty ones. That is this method's cut-off, so it finds no open shell to correlate."]}, "run_times": {"this_calculation": ["Quantum ESPRESSO, PBEsol ground state with its orbital projections (16 atoms): 22 s on 16 vCPUs (AMD EPYC)."]}}